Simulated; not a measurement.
{"formula": "Cs2Po2Se3", "space_group": "C2/m", "property": "relaxed structure and formation energy", "method": {"name": "r²SCAN+rVV10", "program": "dft", "known_error": "On compounds with a large volume per atom in our tests, it missed measured formation enthalpies by 0.06 eV per atom and volumes by 1.7% on average."}, "notes": ["A learned potential took the relaxation's first steps, and DFT finished it. No distortion of lower symmetry was looked for, except any that an order of spins or orbitals brings, so the crystal may be unstable against one.", "The values with spin–orbit coupling rest on a further run, with no atom moved. All the others leave it out.", "The hull is built from a list of measured and predicted phases of these elements, in the same method. Most of those were relaxed by a learned potential and then loosely by DFT, which in a few left the potential's cell as it was.", "Without spin–orbit coupling, which lowers free atoms of Tl, Pb, Bi and Po, the cohesive energy is too high.", "The density takes Po's mass number as 209.", "A label such as Se1 counts that element's sites, in the structure's order.", "Nearly all the compounds of Po from which the hull is built are copies of like elements' compounds, so a missing competing phase is likelier than usual.", "Polonium has no stable isotope, so this crystal is radioactive.", "Its two gaps alone don't show whether spin–orbit coupling has inverted the bands."], "caution": "Some of these results are doubtful; see the notes after them.", "values": {"formation_energy_eV_per_atom": -0.726, "energy_above_hull_meV_per_atom": 29, "cohesive_energy_eV_per_atom": 2.8, "band_gap_eV": 0.0, "states_at_fermi_level_per_eV_per_atom": 0.09, "unenhanced_sommerfeld_coefficient_mJ_per_K2_per_mol_of_atoms": 0.2, "density_g_per_cm3": 5.72, "volume_Å3_per_atom": 38.19, "magnetic_order": "none", "formation_energy_with_spin_orbit_eV_per_atom": -0.728, "band_gap_with_spin_orbit_eV": 0.07, "dimensions_of_bonding": 3, "is_polar": false, "nearest_neighbours_Å": {"Po–Se": 2.84, "Cs–Se": 3.61}, "neighbours": {"Cs": "7 Se at 3.61 to 4.16 Å and 1 Po at 3.84 Å", "Po": "4 Se (1 at 2.84 and 3 at 2.90 Å) [PoSe₄, with angles of 87, 92, 149 and 175°]", "Se1": "2 Po at 2.84 Å (180° apart) and 4 Cs at 3.61 Å", "Se2": "3 Po at 2.90 Å and 5 Cs at 3.66 to 4.16 Å"}, "lowest_mixture_of_other_formulas": [{"formula": "Cs2PoSe4", "space_group": "C2/m", "share_of_atoms": 0.75, "formation_energy_eV_per_atom": -0.805, "structure_is_by_analogy": true}, {"formula": "Cs2Po5", "space_group": "Cmcm", "share_of_atoms": 0.25, "formation_energy_eV_per_atom": -0.605, "structure_is_by_analogy": true}], "energy_above_that_mixture_meV_per_atom": 29}, "structure": {"cell": {"a": 13.811, "b": 5.586, "c": 7.11, "beta": 77.07}, "sites": [["Cs", "4i", 0.4002, 0, 0.7832], ["Po", "4i", 0.146, 0, 0.6481], ["Se", "2a", 0, 0, 0], ["Se", "4i", 0.3077, 0, 0.3079]], "relaxed_in": "r²SCAN+rVV10", "before_relaxation": {"source": "a guess, made by putting other elements into another crystal's structure, with its cell estimated from like compounds, by learned potentials and a fit to DFT's volumes", "space_group": "C2/m", "cell": {"a": 15.758, "b": 5.009, "c": 7.373, "beta": 93.97}, "sites": [["Cs", "4i", 0.3677, 0, 0.7641], ["Po", "4i", 0.1053, 0, 0.7035], ["Se", "2a", 0, 0, 0], ["Se", "4i", 0.3206, 0, 0.2555]]}}, "notes_on_the_results": {"notes": ["The states at the Fermi level are averaged over about 0.1 eV. Its bands overlap so little that this average may be what gives it most of them, so they and the Sommerfeld coefficient are only rough.", "The crystal's relaxation moved far from the starting structure.", "Through its 4 Se, Po shares edges with 2 Po, and corners with 3 Po (Po–Se–Po 149 to 180°). That count leaves out Cs.", "The formation energy is relative to bcc Cs, simple cubic Po and trigonal Se.", "Another structure of this formula, one built by analogy with a form of Cs₂Te₂Se₃, in space group C2/m too but with its atoms arranged differently, lies 45 meV per atom above the crystal.", "No moments survive from a start with parallel spins. The first, coarse run had moments, which died in the relaxation.", "It has no gap, as the valence and conduction bands overlap, by at least 0.07 eV.", "Its bands, in r²SCAN+rVV10, touch or overlap only slightly, and that functional can close a real gap."]}, "run_times": {"relaxation_and_ground_state": ["The learned potential PET-MAD, first guess at the structure, which DFT may not use (7 atoms): 14 s on 4 vCPUs (AMD EPYC).", "r²SCAN+rVV10 single point, 2 runs (7 atoms): 11 s (135 k-points, light settings) and 29 s (36 k-points, spin-polarised) on 4 vCPUs (AMD EPYC).", "r²SCAN+rVV10 single point (7 atoms, 135 k-points, spin-polarised, light settings): 8 s on 16 vCPUs (AMD EPYC).", "r²SCAN+rVV10 relaxation, unconverged (7 atoms, 144 k-points, spin-polarised, 30 steps): 5.7 min on 16 vCPUs (AMD EPYC).", "r²SCAN+rVV10 relaxation, 3 runs (7 atoms): from 88 s (360 k-points, 11 steps) to 3.0 min (162 k-points, spin-polarised, 10 steps) on 16 vCPUs (AMD EPYC), summing to 6.2 min.", "r²SCAN+rVV10 single point with band energies, 3 runs (7 atoms, 192 k-points): from 9 s (bands at 15 k-points) to 12 s (bands at 31 k-points) on 16 vCPUs (AMD EPYC), summing to 33 s.", "r²SCAN+rVV10 single point with density of states (7 atoms, 80 k-points, 640-point k-mesh for the density of states): 14 s on 16 vCPUs (AMD EPYC).", "r²SCAN+rVV10+SOC single point with density of states (7 atoms, 80 k-points, 640-point k-mesh for the density of states): 1.8 min on 16 vCPUs (AMD EPYC).", "r²SCAN+rVV10+SOC single point with band energies, 2 runs (7 atoms, 80 k-points): 29 s (bands at 13 k-points) and 3.0 min (with a search for the band edges over many further k-points) on 16 vCPUs (AMD EPYC).", "Together these used 4.9 vCPU-hours."]}}